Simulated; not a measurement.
{"formula": "CdTe", "space_group": "F-43m", "property": "point defect", "of": {"defect": "Te vacancy"}, "method": {"name": "HSE06 supercell at one k-point, with the atoms relaxed from where r²SCAN+rVV10 left them after a search in PBEsol, and corrected for its size, with r²SCAN+rVV10's changes of energy in a larger supercell of 128 atoms", "program": "VASP 6.6.1, with our DFT code for the band gap and the permittivities, and pydefect 0.10.1 for the correction", "known_error": "Seven anion vacancies' levels were 0.5 eV from measured ones on average; those tests had no larger supercell and no relaxation in the hybrid."}, "notes": ["Charges from +2 to 0 were calculated, in a supercell of 54 atoms whose images lie 13.8 Å apart. There, at one mean-value k-point, away from Γ, VASP relaxed seven defect structures with PBEsol, and then, with r²SCAN+rVV10, the best at each charge that the defect held. A relaxation stops, often at its first step in the second functional, once it is predicted to gain under 4 meV more in the first or 8 meV in the second, and that gain is counted. One that runs out of steps may have up to 50 meV left. The size correction (after Kumagai and Oba) uses a static permittivity of 10.5.", "The remaining notes are on the crystal's structure and ground state.", "Without spin–orbit coupling, a narrow gap in r²SCAN+rVV10 of a compound of Sb, Te, Hg or Tl can be too wide as well as too narrow.", "With spin–orbit coupling a gap in r²SCAN+rVV10 is usually too narrow, so it needn't be nearer the real one than the gap without."], "caution": "Some of these results are doubtful; see the notes after them.", "structure": {"cell": {"a": 6.52}, "sites": [["Cd", "4a", 0, 0, 0], ["Te", "4c", 0.25, 0.25, 0.25]], "relaxed_in": "r²SCAN+rVV10", "starting_structure": "a measured one from the Crystallography Open Database"}, "values": {"host_band_gap_eV": 1.57, "stable_charges": [2, 0], "further_charges_may_be_stable": true, "transition_levels": [{"charges": "+2/0", "above_valence_band_eV": 1.02, "below_conduction_band_eV": 0.55}]}, "ground_state": {"method": "r²SCAN+rVV10", "program": "our DFT code", "energy_above_hull_meV_per_atom": 0, "magnetic_order": "none"}, "notes_on_the_results": {"notes": ["VASP then relaxed the perfect cell and four of the defect's structures in HSE06, on the same lattice but without dispersion forces. The perfect cell's atoms hardly moved. The valence-band top is the perfect cell's highest level, moved by r²SCAN's step from its k-point to the true top, and the gap of 1.6 eV is HSE06's by our DFT code. These values leave out spin–orbit coupling, which narrows the ground state's gap by 0.26 eV.", "With r²SCAN+rVV10, VASP also relaxed the states that are stable or nearly so in a larger supercell, of 128 atoms whose images lie 18.4 Å apart, and corrected them likewise. That changed their energies by −0.01 eV at +2, +0.05 eV at +1 and −0.01 eV at 0. HSE06 wasn't run in that cell, and its energies at those charges are given the same changes.", "As the Fermi level rises through the gap, the defect's charge goes from +2 to 0. (+2/0) lies 1.02 eV above the valence-band top and 0.55 eV below the conduction-band bottom. It takes more than one electron at once (negative U), and there the charge +1 lies 0.50 eV higher by a hydrogen-like estimate. No negative state was found to be stable in the gap.", "Counting from the valence-band top, the study from r²SCAN+rVV10's energies, in the same gap, has (+2/0) at 0.79 eV.", "At a charge of +2, its 4 nearest Cd (at first 2.82 Å away) move about 0.65 Å outwards. At a charge of 0, its 4 nearest Cd (at first 2.82 Å away) move by up to 0.6 Å outwards and 0.9 Å inwards.", "The defect's own relaxation in HSE06 gained 0.00 eV at +2, 0.00 eV at +1 and 0.01 eV at 0.", "No run was made at a negative charge, since the search stops where PBEsol shows no level of the defect's own for more electrons, so such a state isn't ruled out."]}, "run_times": {"this_property": ["Our DFT code, r²SCAN single point, 2 runs (2 atoms): 2 s (5×5×5 k-mesh) and 3 s (8×8×8 k-mesh) on 4 vCPUs (Intel Xeon 6975P-C).", "Our DFT code, r²SCAN single point with band energies, 3 runs (2 atoms): from 3 s (7×7×7 k-mesh, bands at 4 k-points) to 5 s (5×5×5 k-mesh, bands at 2 k-points) on 4 vCPUs, summing to 12 s.", "Our DFT code, HSE06 single point (2 atoms, 6×6×6 k-mesh): 4 s on 16 vCPUs (AMD EPYC).", "Our DFT code, r²SCAN DFPT Γ-point phonons, permittivity and Born charges with their ground state (2 atoms, 7×7×7 k-mesh, 10×10×10 k-mesh for the density and further k-points of its own for the field's response): 36 s on 4 vCPUs (AMD EPYC).", "pydefect, finite-size charge corrections, 15 runs: 2 s each on 4 vCPUs, summing to 30 s.", "Its runs, timed or not, include those on the perfect crystal, and the semilocal search for the defect's structures."]}}